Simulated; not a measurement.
{"property": "formation energy and charge levels of a defect in a 2D semiconductor or insulator", "host": "monolayer WTe₂ (2H)", "formula": "WTe2", "defect": "an interstitial of Ni inside the layer", "symbol": "Ni_i", "series": ["Interstitials in monolayer WTe₂, with what is put in changing", "Monolayers with Ni as an interstitial, with the host changing"], "method": "Plane-wave PAW DFT in our DFT code, on a free-standing monolayer that repeats only in its plane, with no symmetry and no vibrations. r²SCAN+rVV10 made 93 rough relaxations in a cell of 36 sites at one k-point, from different sites, remade bonds, random moves and net spins, and from the lowest neutral shapes among 120 relaxations in a learned potential. The search had no starts from the learned potential PET-MAD. In 3,051 other cases its starts gave a neutral form over 0.1 eV (4% of a typical gap) below the other first starts' in 1.0%, and such a form of another defect in 2.4%. That test covered only neutral states. r²SCAN+rVV10 relaxed the lowest few at each charge in the main cell of 108 sites at Γ, and HSE06, which has no dispersion here, relaxed the lowest few of those, and each charge's shape at the next. r²SCAN+rVV10 also tried HSE06's lowest. rev-vdW-DF2 relaxed only r²SCAN+rVV10's lowest, or failing that HSE06's. Each of these three functionals has its own lattice, which is held. Forces were brought under 0.025 eV/Å. The charges from −2 to +2 were tried. The screened hybrid is a single point on HSE06's structure. It is r²SCAN with a share of exact exchange that follows the sheet's calculated screening, from 5% at short range to 100% at long range. Spin–orbit coupling is only in the values that name it, which are single points with any moment along the normal. Each listed charge's lowest state in the main cell was tested by our DFT code's search for lower electronic states. A charged cell is corrected to a lone defect by our own form of the dielectric-slab correction (after Komsa and others, Phys. Rev. X 4, 031044), with r²SCAN+rVV10's static polarisabilities and the far atoms' potentials. The large cell has 243 sites.", "lab_check_and_known_error": "This kind missed its lab check for levels, sites and ionisation energies, and passed it for the type of doping. The levels were measured by tunnelling in Mo and W dichalcogenides on substrates, while these sheets are free, and are themselves uncertain by 0.1 to 0.35 eV. With spin–orbit shifts added, HSE06's one-electron levels missed 21 measured depths by 0.30 eV on average (14% of the gap, against a mark of 10%), mostly by being shallower, and ordered 87% of clearly different pairs rightly. Its charge transition levels missed 12 by 0.29 eV (15%), the screened hybrid's by 0.27 (14%), and both ordered only 55% rightly. HSE06 had the measured type of doping in 24 of 26 cases, and the site, shape or spin in 10 of 14, some of them measured on thicker crystals, and two hosts' ionisation energies missed by 3% on average. Before doubtful measurements were set aside those were 25 of 29, 10 of 15 and, for three hosts, 6%. No formation energy was checked against a measurement. In r²SCAN+rVV10, and mostly in Mo and W dichalcogenides, a cell about twice as large moved formation energies and levels by 0.02 eV on average (under 1% of the mean energy or gap), though a shallow carrier's can move by 0.2. In that functional VASP repeated 49 formation energies to 0.02 eV on average (0.7% of their mean size), and 99 levels to under 0.01 eV (0.3% of the gap). In 59 cases from across this kind, a search with three times the starts found an HSE06 state that was over 0.1 eV lower (4% of a typical gap) at 10 of 195 charges, by up to 0.85 eV, though at none in a Mo or W dichalcogenide.", "definitions": "A defect counts as named while its guests stay near their sites and no other atom leaves its own by most of a bond. Other defects of the same atoms, such as swaps, weren't searched in full. Charge transition levels are thermodynamic, between the lowest shapes and spins found at each charge, and include the weakly screened energy of charging a sheet in vacuum. Of the band gaps, only the screened hybrid's and G₀W₀'s have that energy too, so a level just beyond another method's edge (a negative depth) can be inside a free sheet's gap. The screened hybrid's depths can be a few tenths of an eV too large, as its gap is mostly wider than G₀W₀'s and lacks spin–orbit coupling. A substrate or a dielectric would narrow the gap, and make donors and acceptors shallower. A carrier spreads over the cell if its mean weight on the outer half of the atoms is over 60% of that on all. A charge that is only such a carrier isn't counted, and a method that doesn't hold a charge has no value for its levels. A defect that is positive at mid-gap acts as a donor, and one that is negative as an acceptor, while a neutral one may still be a deep trap. There two charges are given where a level lies within 0.1 eV, and a neutral defect's spread carrier counts as given up. The screening length is 2π times the in-plane polarisability. One-electron levels are Kohn–Sham eigenvalues above that method's valence band, aligned by the far atoms with no charge correction. They're among the ten bands on either side of the last filled one, less those that spread over the cell. Without spin or spin–orbit coupling each holds two electrons. HSE06's solid reservoirs have r²SCAN+rVV10's cells, which are scaled to its own minimum unless they hold layers, chains or molecules. In a limit that is rich in one of the host's elements, the monolayer sets the other's, and no further compound is considered. A method in which the monolayer is unstable against its elements has no such limits. Heights count from the bent sheet, and nearest atoms are in Å from the defect's middle, with z along the normal. Moments are Hirshfeld's. A small v is a vacancy.", "notes": ["This semiconducting 2H form of WTe₂ is metastable. In r²SCAN+rVV10 the 1T′ monolayer is 0.12 eV lower for each formula unit.", "The functionals differ over magnetic metals, and HSE06 suits them least, so formation energies from metallic Ni are less sure, though the levels don't rest on that. In HSE06, r²SCAN+rVV10 and rev-vdW-DF2 that metal has 0.9, 0.7 and 0.6 μB, and a cohesion of 3.4, 4.8 and 4.9 eV an atom.", "In HSE06 the level to the charge +2 lies well inside the valence band, and isn't listed.", "In HSE06 the level to the charge -2 lies well inside the conduction band, and isn't listed.", "In the screened hybrid the charge +1 is stable over less than 0.15 eV, which is within the method's error."], "host_values": {"lattice_constants_Å": {"HSE06": [3.52], "r²SCAN+rVV10": [3.538], "rev-vdW-DF2": [3.541]}, "bonds_in_HSE06_Å": {"W–Te": [2.71]}, "band_gap_eV": {"HSE06": 1.53, "screened hybrid": 1.9, "r²SCAN+rVV10": 1.18, "rev-vdW-DF2": 1.1, "r²SCAN+rVV10 with spin–orbit coupling": 0.86, "G₀W₀ from r²SCAN, on HSE06's structure": 1.71}, "valence_band_from_the_vacuum_eV": {"HSE06": -5.0, "screened hybrid": -5.2, "r²SCAN+rVV10": -4.88, "rev-vdW-DF2": -4.9, "r²SCAN+rVV10 with spin–orbit coupling": -4.59}, "static_screening_length_in_r²SCAN+rVV10_Å": 61.4, "carriers_trapped_by_the_perfect_sheet": {"about": "In the same cells and methods, the sheet with no defect was searched for a pair of holes or of electrons that traps itself, from joined atoms and broken bonds, and in HSE06 for a single carrier, from a few distortions. A positive depth means that they are lower trapped than in the band, and a negative one that the state is metastable. No barrier to trapping was calculated, and none of this was checked against a measurement.", "states": [{"carriers": "an electron", "structure_in_HSE06": "No bond is made or broken. The largest moment is 0.49 μB, on W.", "transition": "(0/-1)", "below_the_conduction_band_eV": {"HSE06": -0.28, "screened hybrid": -0.08}}]}, "formation_energy_eV_per_formula_unit": {"HSE06": -0.39, "r²SCAN+rVV10": 0.01, "rev-vdW-DF2": 0.06}}, "formation_energy_when_neutral_eV": {"from fcc Ni": {"HSE06": 0.72, "r²SCAN+rVV10": 0.68, "rev-vdW-DF2": 0.64, "r²SCAN+rVV10 in the large cell": 0.67}}, "energy_released_as_the_free_neutral_atom_joins_the_sheet_eV": {"HSE06": 2.65, "r²SCAN+rVV10": 4.16, "rev-vdW-DF2": 4.24, "r²SCAN+rVV10 in the large cell": 4.18}, "charge_with_the_Fermi_level_at_mid_gap": {"HSE06": "0", "screened hybrid": "0", "r²SCAN+rVV10": "0", "rev-vdW-DF2": "0"}, "charges_stable_within_the_gap": {"HSE06": [0], "screened hybrid": [1, 0, -1]}, "charge_transition_levels": [{"transition": "(+1/0)", "from_the_vacuum_eV": {"HSE06": -5.08, "screened hybrid": -5.07, "r²SCAN+rVV10": -5.08, "rev-vdW-DF2": -5.11, "r²SCAN+rVV10 in the large cell": -5.08}, "above_the_valence_band_eV": {"HSE06": -0.08, "screened hybrid": 0.13, "r²SCAN+rVV10": -0.2, "rev-vdW-DF2": -0.22, "r²SCAN+rVV10 in the large cell": -0.2}, "below_the_conduction_band_eV": {"HSE06": 1.61, "screened hybrid": 1.77, "r²SCAN+rVV10": 1.38, "rev-vdW-DF2": 1.31, "r²SCAN+rVV10 in the large cell": 1.38}}, {"transition": "(0/-1)", "from_the_vacuum_eV": {"HSE06": -3.46, "screened hybrid": -3.48, "r²SCAN+rVV10": -3.57, "r²SCAN+rVV10 with spin–orbit coupling": -3.59, "r²SCAN+rVV10 in the large cell": -3.55}, "above_the_valence_band_eV": {"HSE06": 1.53, "screened hybrid": 1.72, "r²SCAN+rVV10": 1.3, "r²SCAN+rVV10 with spin–orbit coupling": 1.0, "r²SCAN+rVV10 in the large cell": 1.33}, "below_the_conduction_band_eV": {"HSE06": -0.01, "screened hybrid": 0.18, "r²SCAN+rVV10": -0.13, "r²SCAN+rVV10 with spin–orbit coupling": -0.15, "r²SCAN+rVV10 in the large cell": -0.15}}], "agreement_of_the_methods": "HSE06, r²SCAN+rVV10 and rev-vdW-DF2 agree on the sign of the formation energy from the elements, and span 0.08 eV, or 11% of the largest. HSE06, screened hybrid, r²SCAN+rVV10 and rev-vdW-DF2 agree on its charge at mid-gap. From the vacuum, the 4 functionals' (+1/0) levels span 0.04 eV, or 3% of HSE06's gap. From the vacuum, the 3 functionals' (0/-1) levels span 0.11 eV, or 7% of HSE06's gap.", "states": [{"charge": 1, "method": "HSE06", "net_spin_μB": 1, "structure": "One Ni lies 0.49 Å from the sheet's middle plane, in a hollow, with 3 W at 2.39 Å and 6 Te at 2.49 (×3) and 2.97 (×3) Å.", "largest_moments_μB": ["W 0.19", "W 0.19", "W 0.19"], "Bader_charges_e": ["Ni -0.30"], "one_electron_levels_in_the_gap_eV": {"HSE06": ["1.22 (×2): up, empty, 66% on W, 24% on Te, 9% on Ni", "0.41: down, empty, 55% on W, 35% on Te, 10% on Ni", "1.31 (×2): down, empty, 71% on W, 23% on Te, 6% on Ni"]}, "charge_correction_eV": 0.66, "nearest_atoms": ["Ni 0.00 0.00 -0.55", "W -2.03 -1.17 -0.07", "W 0.00 2.35 -0.07", "W 2.03 -1.17 -0.07", "Te 0.00 -2.12 -1.86", "Te -1.84 1.06 -1.86", "Te 1.84 1.06 -1.86", "Te 0.00 -2.02 1.63", "Te -1.75 1.01 1.63", "Te 1.75 1.01 1.63", "W 3.58 2.06 -0.04", "W 0.00 -4.13 -0.04", "W -3.58 2.07 -0.04"]}, {"charge": 0, "method": "HSE06", "net_spin_μB": 0, "structure": "One Ni lies 0.68 Å from the sheet's middle plane, in a hollow, with 3 W at 2.38 Å and 6 Te at 2.46 (×3) and 3.12 (×3) Å.", "Bader_charges_e": ["Ni -0.35"], "one_electron_levels_in_the_gap_eV": {"HSE06": ["0.02: filled, 67% on W, 29% on Te", "1.42 (×2): empty, 75% on W, 20% on Te"], "r²SCAN+rVV10 with spin–orbit coupling": []}, "nearest_atoms": ["Ni 0.00 0.00 -0.76", "W 0.00 2.28 -0.11", "W 1.98 -1.14 -0.11", "W -1.98 -1.14 -0.11", "Te -1.88 1.08 -1.92", "Te 1.88 1.08 -1.92", "Te 0.00 -2.17 -1.92", "Te 1.74 1.01 1.61", "Te 0.00 -2.01 1.61", "Te -1.74 1.01 1.61", "W 3.58 2.07 -0.05", "W -3.58 2.07 -0.05", "W 0.00 -4.13 -0.05"], "next_states_found": [{"higher_by_eV": {"HSE06": 0.81}, "net_spin_μB": 2, "structure": "One Ni lies 0.44 Å from the sheet's middle plane, in a hollow, with 3 W at 2.42 Å and 6 Te at 2.49 (×3), 2.88 and 2.95 (×2) Å."}]}, {"charge": -1, "method": "HSE06", "net_spin_μB": 1, "structure": "One Ni lies 0.65 Å from the sheet's middle plane, in a hollow, with 3 W at 2.41 Å and 6 Te at 2.44 (×3), 3.06, 3.08 and 3.11 Å.", "largest_moments_μB": ["W 0.28", "W 0.19", "Ni 0.12", "W 0.11", "W 0.10", "W 0.08", "W 0.06"], "Bader_charges_e": ["Ni -0.32"], "one_electron_levels_in_the_gap_eV": {"HSE06": ["0.11: up, filled, 63% on W, 32% on Te, 6% on Ni", "1.07: up, filled, 70% on W, 23% on Te, 7% on Ni", "0.19: down, filled, 59% on W, 33% on Te, 8% on Ni"], "r²SCAN+rVV10 with spin–orbit coupling": ["0.71: filled"]}, "charge_correction_eV": 0.65, "nearest_atoms": ["Ni 0.00 0.00 -0.74", "W 2.00 -1.18 -0.10", "W -0.03 2.32 -0.10", "W -2.02 -1.15 -0.10", "Te -1.87 1.06 -1.90", "Te 1.86 1.08 -1.90", "Te -0.02 -2.15 -1.90", "Te 1.72 1.00 1.59", "Te -0.01 -2.00 1.61", "Te -1.75 1.00 1.63", "W -3.56 2.05 -0.05", "W 0.00 -4.13 -0.05", "W 3.59 2.07 -0.05"]}], "lowest_neutral_shapes_of_the_search": [{"method": "r²SCAN+rVV10, roughly, in the small cell", "above_the_lowest_eV": 0.0, "net_spin_μB": 0, "structure": "One Ni lies 0.65 Å from the sheet's middle plane, in a hollow, with 3 W at 2.36 and 2.38 (×2) Å and 6 Te at 2.46 (×3), 3.11 (×2) and 3.14 Å."}, {"method": "r²SCAN+rVV10, roughly, in the small cell", "above_the_lowest_eV": 0.72, "net_spin_μB": 2, "structure": "One Ni lies 0.42 Å from the sheet's middle plane, in a hollow, with 3 W at 2.43 and 2.45 (×2) Å and 6 Te at 2.50 (×2), 2.51, 2.92 (×2) and 2.95 Å. Of the host's atoms, these have drawn together: W–W from 3.54 to 3.06 Å, W–W from 3.54 to 3.07 Å (×2), W–W from 3.54 to 3.08 Å, W–W from 3.54 to 3.11 Å and W–W from 3.54 to 3.12 Å."}, {"method": "r²SCAN+rVV10, roughly, in the small cell", "above_the_lowest_eV": 1.22, "net_spin_μB": 0, "structure": "One W lies in the sheet's middle plane, in a hollow, with 1 Ni at 2.51 Å, 2 W at 2.62 Å and 6 Te at 2.69 (×2), 2.76 (×2) and 2.89 (×2) Å. One Ni lies 1.30 Å sideways from a site of W, with 4 Te at 2.44 (×2) and 2.56 (×2) Å and 3 W at 2.51, 2.66 and 2.74 Å. From it, that site's other neighbours are 2 Te at 3.93 Å. Of the host's atoms, these have drawn together: W–W from 3.54 to 3.10 Å."}, {"method": "r²SCAN+rVV10, roughly, in the small cell", "above_the_lowest_eV": 1.24, "net_spin_μB": 0, "structure": "One W lies 0.06 Å from the sheet's middle plane, in a hollow, with 2 W at 2.61 and 2.66 Å, 6 Te at 2.71 (×3), 2.74 and 2.90 (×2) Å and 1 Ni at 2.85 Å. One Ni lies 0.50 Å from the sheet's middle plane, in a hollow, with 5 Te at 2.44, 2.52 (×2), 2.62 and 3.14 Å and 3 W at 2.59 (×2) and 2.85 Å. A site of W is empty, and around it Te–Te is 3.33, 3.48, 3.54, 3.56, 3.73, 3.75, 3.83, 3.90 and 3.96 Å, against 3.54 and 3.60 Å in the perfect sheet."}], "run_times": ["r²SCAN+rVV10 single point in our DFT code (36 atoms): 15 s on 4 vCPUs (AMD EPYC).", "r²SCAN+rVV10 rough relaxations of the search, up to eight in turn, in our DFT code, 18 runs (37 atoms): 28 to 1,306 s each on 4 vCPUs (AMD EPYC 9755).", "relaxations with a learned potential, and not DFT (37 atoms): 7 s on one shared H100.", "r²SCAN+rVV10 single point in our DFT code, 7 runs (108 to 109 atoms): 45 to 398 s each on 16 vCPUs (AMD EPYC, AMD EPYC 9755).", "r²SCAN+rVV10 relaxation in our DFT code, 11 runs (109 atoms): 175 to 579 s each on 16 vCPUs (AMD EPYC 9755, AMD EPYC 9845).", "HSE06 single point in our DFT code (108 atoms): 13 s on one H100.", "HSE06 relaxation in our DFT code, 10 runs (109 atoms): 14 to 32 s each on one H100.", "HSE06 search for a lower electronic state in our DFT code, 6 runs (109 atoms): 66 to 165 s each on one H100.", "r²SCAN+rVV10 search for a lower electronic state in our DFT code, 5 runs (109 atoms): 1,071 to 2,425 s each on 16 vCPUs (AMD EPYC 9755).", "screened hybrid single point in our DFT code (108 atoms): 33 s on one H200.", "screened hybrid single point with a search for a lower electronic state in our DFT code, 5 runs (109 atoms): 61 to 199 s each on one H100.", "rev-vdW-DF2 single point in our DFT code (108 atoms): 26 s on 16 vCPUs (AMD EPYC).", "rev-vdW-DF2 relaxation with a search for a lower electronic state in our DFT code, 5 runs (109 atoms): 166 to 661 s each on 16 vCPUs (AMD EPYC 9755).", "r²SCAN+rVV10 spin–orbit single point in our DFT code (108 atoms): 17 s on one H200.", "r²SCAN+rVV10 spin–orbit single point with a search for a lower electronic state in our DFT code, 5 runs (109 atoms): 26 to 154 s each on one H100.", "r²SCAN+rVV10 single point in our DFT code (243 atoms): 15 s on one H200.", "r²SCAN+rVV10 relaxation in our DFT code, 5 runs (244 atoms): 23 to 43 s each on one H100."]}